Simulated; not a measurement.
{"formula": "NiZnGe", "space_group": "P4/nmm", "property": "Bader charges", "method": {"name": "r²SCAN, with Bader's analysis of the density", "program": "our DFT code", "known_error": "In our tests on over 100 crystals, our DFT code's and VASP's mean charges of an element differed by 0.01 e in the median, and by about 0.3 e at most, in perchlorates, where our DFT code's match a calculation with all the electrons."}, "notes": ["A Bader charge is not an oxidation state: in a salt it's usually smaller, and in an alloy it also counts how the atoms share the space.", "Our own script averages the atoms' charges, and gives any maximum of the density on a bond between two like atoms of a non-metal or metalloid to those atoms.", "Electrons between the atoms, as in an electride, count as an atom's unless the density has a maximum there."], "caution": "The crystal's structure or ground state is in some doubt; see the notes after the results.", "values": {"mean_charges_e": {"Ni": -0.22, "Zn": 0.37, "Ge": -0.15}, "mean_basin_volumes_Å3": {"Ni": 11.8, "Zn": 13.0, "Ge": 17.4}}, "structure": {"origin_choice": 2, "cell": {"a": 3.869, "c": 5.631}, "sites": [["Ni", "2a", 0.75, 0.25, 0], ["Zn", "2c", 0.25, 0.25, 0.2937], ["Ge", "2c", 0.25, 0.25, 0.7362]], "relaxed_in": "r²SCAN", "starting_structure": "a calculated one from the Alexandria database"}, "ground_state": {"method": "r²SCAN", "program": "our DFT code", "energy_above_hull_meV_per_atom": 48, "magnetic_order": "none"}, "notes_on_the_results": {"notes": ["The remaining notes are on the crystal's structure and ground state.", "Another structure of this formula, one built by analogy with a form of MgNiGe, in space group Pnma, lies 29 meV per atom below the crystal."]}, "run_times": {"this_property": ["Our DFT code, r²SCAN single point with Bader charges (6 atoms, 972 k-points): 25 s on 4 vCPUs (Intel Xeon)."]}}